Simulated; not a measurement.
{"formula": "RbSc(SeO3)2", "space_group": "P6_3mc", "property": "an insulator's gap by self-consistent GW, with excitons in the screening", "method": {"name": "QSGW with the vertex, starting from the crystal as relaxed in r²SCAN", "program": "VASP 6.6.1; our DFT code", "as_run": ["QSGW with the vertex, by VASP on top of our DFT code's G₀W₀, on the structure that r²SCAN relaxed in our DFT code, without spin–orbit coupling or phonons. Starting from HSE06, the levels and orbitals are iterated in both G and the screening, first plainly and then with the attraction between electrons and holes in the screening."], "by_quantity": ["band gap, least direct gap: QSGW with the vertex"], "in_general": "Quasiparticle self-consistent GW, with a vertex that adds the attraction between electrons and holes to its screening, and so removes most of plain QSGW's excess. A like method missed measured gaps by 0.3 eV on average over 101 crystals (Großmann and colleagues, 2025). Spin–orbit coupling and phonons, which both narrow gaps, are left out. Our DFT code calculates the first step and VASP the further cycles. Our own scripts extrapolate the first step in plane waves and k-points, add the cycles' change, corrected for their coarse mesh, and interpolate onto denser bands.", "caveats": ["The vertex's step is from 4 k-points, with 60 filled bands and 41 empty ones. The numerical error is about ±0.47 eV, its largest part from the vertex's bands and cycles."]}, "notes": ["QSGW with the vertex, by VASP on top of our DFT code's G₀W₀, on the structure that r²SCAN relaxed in our DFT code, without spin–orbit coupling or phonons. Starting from HSE06, the levels and orbitals are iterated in both G and the screening, first plainly and then with the attraction between electrons and holes in the screening.", "The attraction between electrons and holes makes the electrons screen more strongly, and that is what narrows the gap."], "values": {"band_gap_by_QSGW_with_the_vertex_in_eV": 8.08, "least_direct_gap_by_QSGW_with_the_vertex_in_eV": 8.2}, "structure": {"cell": {"a": 5.622, "c": 12.263}, "sites": [["Rb", "2b", "1/3", "2/3", 0], ["Sc", "2b", "1/3", "2/3", 0.3092], ["Se", "2a", 0, 0, 0.3441], ["Se", "2b", "1/3", "2/3", 0.6527], ["O", "6c", 0.1559, 0.8441, 0.4084], ["O", "6c", 0.4904, 0.5096, 0.7119]], "relaxed_in": "r²SCAN", "starting_structure": "a measured one from the Crystallography Open Database"}, "notes_on_the_results": {"notes": ["Band gap by QSGW with the vertex: 8.08 eV, indirect, from Γ to M. The least direct gap is 8.20 eV, at Γ. In r²SCAN the conduction-band bottom lies elsewhere, at Γ.", "Between the two edge states HSE06 gives a gap of 5.94 eV, one step of GW from it gives 7.77, QSGW gives 8.59 and QSGW with the vertex gives 8.08."], "on_the_method": {"uncertainty_of_the_calculation": {"band gap": "0.47 eV"}}}, "run_times": {"this_calculation": ["Our DFT code, G₀W₀@HSE06 quasiparticle energies with their ground state (20 atoms, 9 k-points, 850 bands, 100 eV screening cutoff): 3.0 min on 4 vCPUs (Intel Xeon).", "Our DFT code, G₀W₀@HSE06 quasiparticle energies with their ground state (20 atoms, 18 k-points, 850 bands, 100 eV screening cutoff): 2.4 min on 16 vCPUs (Intel Xeon).", "Our DFT code, G₀W₀@r²SCAN quasiparticle energies with their ground state, 2 runs (20 atoms, 4 k-points): 24 s (850 bands, 100 eV screening cutoff) and 50 s (908 bands, 105 eV screening cutoff) on 4 vCPUs (Intel Xeon).", "Our DFT code, G₀W₀@r²SCAN quasiparticle energies with their ground state, 2 runs (20 atoms, 4 k-points): 57 s (1,703 bands, 165 eV screening cutoff) and 1.7 min (3,283 bands, 260 eV screening cutoff) on 16 vCPUs.", "Our DFT code, r²SCAN single point with band energies (20 atoms, 32 k-points, bands at 4 k-points): 17 s on 4 vCPUs (Intel Xeon)."]}}